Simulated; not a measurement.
{"formula": "BaSrMgAs2", "space_group": "Cmc2_1", "property": "lattice thermal conductivity", "of": {"temperature_K": 600}, "method": {"name": "the phonons' Boltzmann equation with three-phonon, four-phonon and isotope scattering, and wave-like tunnelling between branches, on forces from r²SCAN+rVV10", "program": "The DFT code, phono3py 4.13 and FourPhonon 1.3, with our own scripts for the force constants", "known_error": "In our test of r²SCAN near 300 K on 44 crystals that are bonded in three dimensions, it lay typically 13% above single crystals' measured values and 50% above polycrystals', and one in ten was off by a factor of 2."}, "notes": ["The crystal is taken as perfectly ordered, and any mixing of its elements on one kind of site, as in a solid solution, would usually lower the conductivity, and greatly if their masses differ widely.", "The conductivity is a mean over directions, for the perfect lattice as it is at 0 K, whether or not that survives to this temperature.", "The force constants were fitted to the forces in 142 randomly displaced supercells, with Born charges found by perturbation theory with r²SCAN.", "The strongest bonds set the cubic forces' share, which says little of a loosely held atom.", "The carriers' medians are weighted by the heat that each mode carries, and that of the free path needn't be the product of the other two. These medians follow whichever modes still carry the heat, so more scattering can raise them.", "Branches are counted from the lowest at each wavevector.", "The phonons' mesh has 810 wavevectors, and a listed mode's share of the heat is that of all its equivalent wavevectors together. The modes nearest Γ also stand for the longer waves that the mesh misses, so their shares, and those of the lowest frequencies, depend on the mesh.", "Tunnelling between branches is in the conductivity, and is left out of the shares of the heat and of the medians.", "An element's sites are numbered in the order in which the structure lists them.", "Wavevectors q are in the reciprocal axes of the conventional cell. After ≡ comes the shortest equivalent one.", "The remaining notes are on the crystal's structure and ground state.", "The gap in r²SCAN+rVV10 is typically 20 to 30% too narrow, by our tests."], "structure": {"cell": {"a": 4.53, "b": 17.522, "c": 7.593}, "sites": [["Ba", "4a", 0, 0.2026, 0], ["Sr", "4a", 0, 0.0322, 0.3169], ["Mg", "4a", 0, 0.4079, 0.1643], ["As", "4a", 0, 0.1644, 0.5801], ["As", "4a", 0, 0.4435, 0.522]], "relaxed_in": "r²SCAN+rVV10", "starting_structure": "a calculated one, made by putting other elements into a structure from the Materials Project or the Crystallography Open Database and relaxing it with the learned potential PET-OMat"}, "values": {"conductivity_W_per_m_K": 1.3, "conductivity_by_axis_W_per_m_K": {"a": 1.6, "b": 0.94, "c": 1.3}, "isotopically_pure_conductivity_W_per_m_K": 1.3, "conductivity_in_100_nm_grains_W_per_m_K": 1.0, "conductivity_by_axis_within_one_100_nm_grain_W_per_m_K": {"a": 1.3, "b": 0.71, "c": 1.0}, "frequency_below_which_heat_is_carried_in_100_nm_grains_cm-1": {"50%": 46, "90%": 105}, "percent_of_heat_by_the_lowest_three_branches_in_100_nm_grains": 67, "lattice_thermal_diffusivity_mm2_per_s": 0.94, "isochoric_heat_capacity_MJ_per_m3_K": 1.36, "heat_carriers": {"median_free_path_nm": 16, "median_speed_km_per_s": 2.0, "median_lifetime_ps": 6.6, "percent_of_heat_capacity_that_carries_half_the_heat": 0.97}, "frequency_below_which_heat_is_carried_cm-1": {"50%": 39, "90%": 99}, "percent_of_heat_by_frequency_cm-1": {"0 to 20": 19, "20 to 40": 35, "40 to 60": 18, "60 to 80": 12, "80 to 100": 7, "100 to 120": 4, "120 to 140": 2, "over 140": 3}, "percent_of_heat_by_branch": {"1": 26, "2": 22, "3": 26, "4": 3, "5": 3, "6": 2, "7 to 30": 17}, "modes_that_carry_the_most_heat": [{"branch": 3, "at": "q = (1/15, 0, 0)", "equivalent_wavevectors": 2, "frequency_cm-1": 22, "speed_km_per_s": 4.4, "lifetime_ps": 38, "percent_of_heat": 3.6}, {"branch": 3, "at": "q = (0, 0, 1/9)", "equivalent_wavevectors": 2, "frequency_cm-1": 17, "speed_km_per_s": 3.2, "lifetime_ps": 57, "percent_of_heat": 2.8}, {"branch": 1, "at": "q = (1/15, 0, 1/9)", "equivalent_wavevectors": 4, "frequency_cm-1": 15, "speed_km_per_s": 2.0, "lifetime_ps": 79, "percent_of_heat": 2.8}, {"branch": 3, "at": "q = (0, 1/3, 1/9)", "equivalent_wavevectors": 4, "frequency_cm-1": 32, "speed_km_per_s": 3.8, "lifetime_ps": 17, "percent_of_heat": 2.5}, {"branch": 2, "at": "q = (1/15, 1/3, 1/9)", "equivalent_wavevectors": 8, "frequency_cm-1": 23, "speed_km_per_s": 2.4, "lifetime_ps": 24, "percent_of_heat": 2.5}, {"branch": 3, "at": "q = (0, 1/3, 0)", "equivalent_wavevectors": 2, "frequency_cm-1": 26, "speed_km_per_s": 4.0, "lifetime_ps": 20, "percent_of_heat": 2.1}, {"branch": 3, "at": "q = (1/15, 0, 1/9)", "equivalent_wavevectors": 4, "frequency_cm-1": 29, "speed_km_per_s": 4.1, "lifetime_ps": 13, "percent_of_heat": 1.9}, {"branch": 1, "at": "q = (1/15, 1/3, 0)", "equivalent_wavevectors": 4, "frequency_cm-1": 19, "speed_km_per_s": 2.4, "lifetime_ps": 32, "percent_of_heat": 1.8}], "heat_capacity_weighted_anharmonic_linewidth_percent_of_frequency": 3.3, "cubic_forces_at_classical_thermal_displacements_percent_of_harmonic": 25, "four_phonon_percent_of_heat_carrying_phonons_scattering": 8, "tunnelling_percent_of_conductivity": 10}, "ground_state": {"method": "r²SCAN+rVV10", "program": "dft", "energy_above_hull_meV_per_atom": 0, "magnetic_order": "none"}, "notes_on_the_results": {"notes": ["The conductivity would be 9% higher without four-phonon scattering, and 1% lower in the relaxation-time approximation.", "Our own correction for the longest sound waves, which phono3py's mesh samples poorly, gives 11% of the conductivity.", "The grains' walls are taken to scatter every phonon. The conductivity in grains includes 0.13 W/(m K) of tunnelling, which was calculated again with the walls' scattering added to the modes' widths. The values by axis within one grain include tunnelling.", "Tunnelling isn't calculated again for the mean values without four-phonon scattering and with one isotope of each element, but is held at 0.13 W/(m K).", "By the fitted force constants, the lowest optical mode at Γ is 64 cm⁻¹, moving the atoms mostly along a, with 92% of its kinetic energy on Ba; and the lowest mode of the waves that double the cell, at q = (1, 0, 1/2) ≡ (0, 1, 1/2), is 33 cm⁻¹, with 56% of its kinetic energy on Ba, 28% on As (21% on As1) and 13% on Sr. Under 40 cm⁻¹ the fit can be off by tens of cm⁻¹, and can hide a weak instability. A mode can be low because its atoms are heavy, so these shares needn't show which atom is held most loosely.", "A separate calculation of its harmonic spectrum, by frozen waves, found no imaginary mode at its own wavevectors."]}, "run_times": {"this_property": ["Drawing of randomly displaced supercells: 1 s on 4 vCPUs (AMD EPYC).", "r²SCAN+rVV10 single point, 146 runs: from 6 s (40 atoms, 4 k-points) to 20 s (50 atoms, 8 k-points) on 16 vCPUs (AMD EPYC), summing to 29 min.", "r²SCAN DFPT permittivity and Born charges with their ground state (10 atoms, 80 k-points, 270-point k-mesh for the density and further k-points of its own for the field's response): 17 min on 4 vCPUs (AMD EPYC 7R43).", "phono3py and FourPhonon, phonon Boltzmann transport with three-phonon scattering and randomly sampled four-phonon processes, after a fit of force constants to given forces (10 atoms, 810 three-phonon q-points): 3.5 min on 16 vCPUs (Intel Xeon).", "Together these used 9.8 vCPU-hours."]}}